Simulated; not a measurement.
{"property": "XPS core-level shifts at a defect", "host": "Hf₀.₅Zr₀.₅O₂ in hafnia's polar orthorhombic form, with Hf and Zr in alternate (001) planes", "formula": "HfZrO4", "space_group": "Pc", "defect": "C on a site of O next to Si on a site of Hf", "symbol": "C_O–Si_Hf(-2)", "charge": -2, "series": ["Core-level shifts of Si in Hf₀.₅Zr₀.₅O₂ in hafnia's polar orthorhombic form, with Hf and Zr in alternate (001) planes", "Core-level shifts of C in Hf₀.₅Zr₀.₅O₂ in hafnia's polar orthorhombic form, with Hf and Zr in alternate (001) planes", "Core-level shifts of the host's atoms around a guest on a site of O next to Si on a site of Hf in Hf₀.₅Zr₀.₅O₂ in hafnia's polar orthorhombic form, with Hf and Zr in alternate (001) planes"], "method": "Every value is calculated by DFT, and not measured, in the plane-wave PAW program VASP 6.6.1. The cell has 144 sites, on a lattice from r²SCAN in our DFT code, with one mean-value k-point, a cutoff of 410 eV and the PAW files C, Hf_sv_GW, O, Si_GW and Zr_sv. The start is the lowest state of this charge in an earlier search of many sites, shapes and spins, in r²SCAN and HSE06. Its relaxation is in the meta-GGA r²SCAN, as a closed shell. That state's bonds, charges and core levels are used to choose at most three atoms, within 5.5 Å of the defect. On that structure, r²SCAN, the screened hybrid HSE06 and the GGA PBEsol give each one's binding energy as the difference of two total energies (ΔSCF), without and with a whole core hole. Its electron leaves the cell, the valence electrons relax, and the atoms and the other core electrons are held. The hole has no spin, and there is no spin–orbit coupling. Such an energy holds a constant of the PAW file, so only its shift is given, from a reference in the same supercell. Our own code aligns each cell with the perfect one by its far atoms' core levels, and takes out the potential of a charged defect's images, as Kumagai and Oba's point charges (Phys. Rev. B 89, 195205) in the crystal's calculated static permittivity. Bader charges are from critic2, with the smooth valence density summed in the whole density's basins, so they can differ from all-electron ones. The warm-ups start from neutral atoms' density, which in a charged cell draws a harmless warning from VASP's mixer (BRMIX).", "definitions": "A positive shift is to a higher binding energy. It's that between two peaks of one sample, with one Fermi level, in the limit of few defects. A defect that moves the Fermi level also moves all the peaks together, which isn't counted. A charged defect's own potential is counted, with no screening by free carriers or by a nearby defect of the other sign. The initial-state part is from the Kohn–Sham core level in the ground state, and the screening part is the rest, which is negative where the electrons screen the hole better than at the reference. The final state is the one that an SCF with a closed shell reached, and there are no satellites, widths or intensities. Few atoms lie beside a dilute defect, so a shift doesn't show that its peak could be seen. A small v is a vacancy.", "lab_check": "This method missed its lab check, whose mark was a mean miss of 25%. On 36 shifts of a host's atom with one or two known bonds changed, r²SCAN's mean miss was 0.63 eV, or 56% of the measured shifts' mean size (59% in HSE06 and 52% in PBEsol). Of the 34 that were measured at 0.3 eV or more, it gave 33 the right sign and 1 almost no shift, but it gave the smaller shift of Si–H in silicon the wrong sign. All are lines of O, C, Si, Ge or As, so no metal's line was checked, and none was measured at a lone defect in a bulk crystal. They are of the same bond at a surface, at an interface or in a film, where its strain, screening and charge differ. Our shift was too large in 13 of the 14 where our defect was charged (mostly O–H), and too small in 15 of the 22 where it was neutral. On 6 shifts between two forms of a guest, mostly in heavily doped or implanted samples, r²SCAN's mean miss was 2.55 eV (89%), with every sign right. Most of that miss is from two shifts in SiO₂ between forms of opposite charge, which it made about 2.5 times too large.", "known_error": "In our tests in r²SCAN, a cell about twice as large moved 35 shifts at 16 charged defects by a mean 0.02 eV (1.5% of their mean size) and at most 0.08, and 12 shifts at 6 neutral ones by a mean 0.04 eV (6%) and at most 0.15, at a deep defect in silicon. A cutoff of 600 eV with harder PAW files for the light elements moved 20 shifts by a mean 0.01 eV (0.7%). Like atoms' core levels in the perfect cells differ by up to 0.04 eV, and mostly by under 0.01, so a shift of under 0.1 eV means little. Searching 61 defects again, with three times the random moves, found a lower state at 7 of their 183 stable charges (4%).", "notes": ["In our tests on a few gas molecules, the frozen core of this PAW file for Si made Si 2p shifts about 10% larger than all-electron ΔSCF's in PySCF with bonds to F or Cl, and about 20% with bonds to O."], "lines": [{"line": "Si 2p", "atom": "Si1", "which": "the defect's own Si", "neighbours_in_r²SCAN": "3 O at 1.68 to 1.71 Å and 1 C at 1.82 Å", "Bader_charge_in_r²SCAN_e": 2.99, "against": "the line of Si_Hf(0) in the same crystal", "shift_eV": {"r²SCAN": -1.7, "HSE06": -1.73, "PBEsol": -1.57}, "agreement_between_methods": "The three methods agree on the sign. They span 0.16 eV, or 10% of their mean size.", "parts_in_r²SCAN_eV": {"initial_state": -1.23, "screening": -0.47}, "alignment_and_images_included_in_r²SCAN_eV": -0.26, "reference_sites_in_r²SCAN": [{"neighbours": "4 O at 1.62 to 1.71 Å and 1 Zr at 2.93 Å", "Bader_charge_e": 3.17}]}, {"line": "C 1s", "atom": "C2", "which": "the defect's own C", "neighbours_in_r²SCAN": "1 Si at 1.82 Å, 2 Zr at 2.17 to 2.25 Å and 1 Hf at 2.29 Å", "Bader_charge_in_r²SCAN_e": -2.06, "against": "the line of C_O(-2) in the same crystal", "shift_eV": {"r²SCAN": 0.64, "HSE06": 0.67, "PBEsol": 0.58}, "agreement_between_methods": "The three methods agree on the sign. They span 0.09 eV, or 14% of their mean size.", "parts_in_r²SCAN_eV": {"initial_state": 0.59, "screening": 0.05}, "alignment_and_images_included_in_r²SCAN_eV": -0.05, "reference_sites_in_r²SCAN": [{"neighbours": "2 Hf at 2.09 to 2.15 Å, 2 Zr at 2.10 to 2.13 Å and 3 O at 2.63 to 2.64 Å", "Bader_charge_e": -1.77}]}, {"line": "Zr 3d", "atom": "Zr6", "which": "the Zr whose bonds the defect changes most, or one of several such, which is on or near a site of its own, 2.2 Å from the nearest part of the defect", "neighbours_in_r²SCAN": "6 O at 2.11 to 2.40 Å and 1 C at 2.17 Å", "Bader_charge_in_r²SCAN_e": 2.52, "against": "the line of Zr in the perfect crystal", "shift_eV": {"r²SCAN": -1.35, "HSE06": -1.42, "PBEsol": -1.24}, "agreement_between_methods": "The three methods agree on the sign. They span 0.18 eV, or 13% of their mean size.", "parts_in_r²SCAN_eV": {"initial_state": -0.97, "screening": -0.38}, "alignment_and_images_included_in_r²SCAN_eV": -0.3, "reference_sites_in_r²SCAN": [{"neighbours": "7 O at 2.04 to 2.26 Å", "Bader_charge_e": 2.67}]}], "structure_in_r²SCAN": {"shape": "One Si lies 0.68 Å from a 7-fold site of Hf, with 3 O at 1.68 to 1.71 Å and 1 C at 1.82 Å. One C lies 0.42 Å from a 4-fold site of O, with 1 Si at 1.82 Å, 2 Zr at 2.17 to 2.25 Å, 1 Hf at 2.29 Å and 3 O at 2.51 to 2.78 Å. Those two atoms are 1.82 Å apart. The site of O that holds C is of kind 2 of 4, which has 2 Hf at 2.13 to 2.25 Å and 2 Zr at 2.13 to 2.26 Å in the perfect crystal.", "largest_force_eV_per_Å": 0.03, "triplet_above_the_closed_shell_at_this_structure_and_k_point_eV": 2.71, "nearest_and_most_shifted_atoms": {"columns": "atom, x, y and z (Å from the defect's middle), Bader charge (e), and initial-state shift (eV; C 1s, Hf 4f, O 1s, Si 2p and Zr 3d) from its own site in the perfect crystal, or for one of the defect's own atoms from its reference", "rows": ["Si1 -0.251 -0.768 0.416 +2.99 -1.23", "C2 0.251 0.768 -0.416 -2.06 +0.59", "O3 -1.475 -1.784 -0.124 -1.51 +0.15", "O4 1.055 -1.610 -0.272 -1.47 +0.02", "O5 -0.085 -1.233 2.049 -1.51 +0.23", "Zr6 -0.938 1.980 -1.760 +2.52 -0.97", "Zr7 1.603 -0.230 -1.910 +2.52 -0.89", "Hf8 1.894 1.984 0.615 +2.54 -0.64", "O9 0.728 1.284 2.168 -1.27 -0.87", "O10 -2.500 0.947 -0.781 -1.26 -0.90", "O11 0.607 1.118 -3.190 -1.35 -0.21", "O12 3.074 0.679 -0.655 -1.36 -0.26", "O13 -2.126 0.772 1.921 -1.29 -0.85", "O14 -1.618 3.186 -0.097 -1.32 -0.43", "O15 1.052 3.723 -0.120 -1.33 -0.19", "O16 -0.098 -1.332 -2.783 -1.31 -0.34", "Hf17 -3.298 2.075 0.656 +2.65 -0.61", "Zr18 -3.617 -0.264 -1.930 +2.66 -0.49"]}, "references": {"C_O(-2)": "One C lies on a 4-fold site of O, with 2 Hf at 2.09 to 2.15 Å, 2 Zr at 2.10 to 2.13 Å and 3 O at 2.63 to 2.64 Å. The site of O that holds C is of kind 1 of 4, which has 2 Hf at 2.12 to 2.24 Å and 2 Zr at 2.15 to 2.26 Å in the perfect crystal.", "Si_Hf(0)": "One Si lies between the sites, with 4 O at 1.62 to 1.71 Å and 1 Zr at 2.93 Å. A 7-fold site of Hf is empty, 1.30 Å from the Si."}, "primitive_cell_Å": ["0.0000 5.0511 0.0000", "-0.0077 0.0000 5.0781", "5.2654 0.0000 -0.0080"], "supercell_matrix": [[-2, 1, -1], [1, -2, -1], [-1, -2, 1]], "nearest_image_Å": 12.5}, "run_times": ["r²SCAN relaxation in VASP, with core levels and a triplet's single point, 3 runs (144 atoms): 950 to 1,033 s each on 16 vCPUs (AMD EPYC).", "r²SCAN relaxation of the perfect cell in VASP, with core levels (144 atoms): 748 s on 16 vCPUs (AMD EPYC).", "r²SCAN single point in VASP, and its Bader charges in critic2, 4 runs (144 atoms): 155 to 409 s each on 16 vCPUs (AMD EPYC, Intel Xeon).", "r²SCAN single points without a core hole and with each, in VASP, from a semilocal warm-up, 5 runs (144 atoms): 381 to 1,427 s each on 16 vCPUs (AMD EPYC, Intel Xeon).", "HSE06 single point without a core hole, in VASP, from a semilocal warm-up, 4 runs (144 atoms): 1,209 to 1,812 s each on 16 vCPUs (AMD EPYC, Intel Xeon).", "HSE06 single point with a core hole, in VASP, from a semilocal warm-up, 10 runs (144 atoms): 953 to 1,937 s each on 16 vCPUs (AMD EPYC, Intel Xeon).", "PBEsol single points without a core hole and with each, in VASP, from a semilocal warm-up, 5 runs (144 atoms): 263 to 577 s each on 16 vCPUs (AMD EPYC).", "PBEsol single point without a core hole, in VASP, from a semilocal warm-up (144 atoms): 122 s on 16 vCPUs (AMD EPYC)."]}